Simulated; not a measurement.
{"formula": "V3Te4", "space_group": "C2/m", "property": "magnetic moments under pressure", "method": {"name": "r²SCAN, from cells of slightly less and more volume with the shape and atoms relaxed, at 0 K", "program": "dft", "known_error": "In our tests of r²SCAN on three strongly magnetic metals, the net moment's fall with pressure was within 12% of the measured one in two of them, but three times too small in YFe₂, and in 29 crystals whose d ln m/d ln V was 1 or more, another meta-GGA found no magnetic order in half, and typically differed by a factor of two in the rest."}, "notes": ["r²SCAN can give V, Cr or Mn moments that are too large, or that the real metal lacks, and may then make it far too soft. In one test, on ten metals in which a third or more of the atoms were of those elements and had at least 1 μB, three bulk moduli were 24 to 43% below the measured ones, and the rest within 18%.", "The values leave out spin–orbit coupling.", "The remaining notes are on the crystal's structure and ground state.", "r²SCAN can give a metal moments that are too large, or that the real one lacks, and can choose the wrong order.", "r²SCAN's large moments on V made several metals' volumes over 5% too large in our tests."], "caution": "Some of these results are doubtful; see the notes after them.", "structure": {"cell": {"a": 14.365, "b": 3.998, "c": 6.931, "beta": 120.4}, "sites": [["V", "2a", 0, 0, 0], ["V", "4i", 0.2571, 0, 0.2268], ["Te", "4i", 0.1134, 0, 0.7749], ["Te", "4i", 0.3647, 0, 0.7042]], "relaxed_in": "r²SCAN", "starting_structure": "a calculated one from the Alexandria database"}, "values": {"log_moment_slope_with_log_volume": 0.18, "hydrostatic_bulk_modulus_GPa": 56.1}, "ground_state": {"method": "r²SCAN", "program": "dft", "energy_above_hull_meV_per_atom": 0, "magnetic_order": "ferromagnetic", "kind_of_order_is_decided_in_this_method": false}, "notes_on_the_results": {"notes": ["With 2% less and more volume (steps of 0.02 in ln V), and the shape and atoms relaxed, in the same magnetic order, the pressure changes by +1.19 and −1.06 GPa, which is a bulk modulus of 56.1 GPa. Each 1% of volume changes a by 0.28%, b by 0.29% and c by 0.39%, and the angles too.", "The integral of the spin density's size, which is 1.24 μB per atom, changes by −0.42% when squeezed and by +0.32% when stretched, so d ln m/d ln V is 0.18. The net moment changes by −0.001 and +0.001 μB per formula unit.", "Its elastic constants didn't settle whether the structure is mechanically stable, and these results are for it with its symmetry kept.", "The remaining notes are on the crystal's structure and ground state.", "The crystal's relaxation moved far from the starting structure.", "Learned potentials relaxed some other structures of this formula and put them higher, and DFT didn't calculate them, so one may still be lower.", "The magnetic order is undecided, since the lowest states are too close to rank with confidence."]}, "run_times": {"this_property": ["r²SCAN relaxation in a fixed cell, 9 runs (7 atoms, 512 k-points, spin-polarised): from 37 s (4 steps) to 56 s (3 steps) on 16 vCPUs (AMD EPYC), summing to 7.2 min."]}}